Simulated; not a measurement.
{"formula": "PdHf3S6", "space_group": "R-3", "property": "plasma frequency and Fermi velocity", "method": {"name": "r²SCAN", "program": "The DFT code and BoltzTraP2 26.3.1", "known_error": "In our tests on 28 metals, its plasma frequencies missed the measured ones by 13% in the median and were mostly too high, most of all in the magnets Fe and FeSn, at 1.7 and 2.6 times the measured."}, "notes": ["BoltzTraP2 interpolated the bands from 4512 irreducible k-points. The sums over the Fermi surface are at 300 K, without spin–orbit coupling. The plasma frequency is Drude's, unscreened. All electrons are taken to have one mean free path λ, which isn't calculated. Correlations that make electrons heavier are left out."], "caution": "Some of these results are doubtful; see the notes after them.", "values": {"plasma_frequency_eV": 0.75, "rms_fermi_velocity_1e5_m_per_s": 2.39, "resistivity_times_mean_free_path_1e-16_ohm_m2": 221, "lowest_plasma_frequency_eV": 0.7, "highest_plasma_frequency_eV": 0.85, "resistivity_times_mean_free_path_along_best_axis_1e-16_ohm_m2": 177, "resistivity_times_mean_free_path_along_worst_axis_1e-16_ohm_m2": 252}, "structure": {"cell": {"a": 6.283, "c": 18.069}, "sites": [["Pd", "3a", 0, 0, 0], ["Hf", "3b", 0, 0, 0.5], ["Hf", "6c", 0, 0, 0.1698], ["S", "18f", 0.0007, 0.3327, 0.5807]], "relaxed_in": "r²SCAN", "starting_structure": "a calculated one from the Alexandria database"}, "ground_state": {"method": "r²SCAN", "program": "dft", "energy_above_hull_meV_per_atom": 57, "magnetic_order": "none"}, "notes_on_the_results": {"notes": ["The plasma frequency is 0.70 eV in the ab plane and 0.85 along c, with a root mean square of 0.75. On their own k-mesh, these sums have 0.078 states per eV and atom at the Fermi level.", "The resistivity times λ is 252 × 10⁻¹⁶ Ω m² in the ab plane and 177 along c, with a harmonic mean of 221.", "In this method it has few carriers, whose number rests on a slight overlap of the bands, so these figures are only rough.", "The remaining notes are on the crystal's structure and ground state.", "The ground state's bands, in r²SCAN, touch or overlap only slightly, and that functional can close a real gap."]}, "run_times": {"this_property": ["r²SCAN single point with band energies (10 atoms, 100 k-points, bands at 74 k-points): 21 s on 4 vCPUs (Intel Xeon).", "r²SCAN single point with band energies, 10 runs (10 atoms, 100 k-points): from 11 s (bands at 226 k-points) to 35 s (bands at 1,504 k-points) on 16 vCPUs (AMD EPYC), summing to 3.8 min.", "BoltzTraP2, band interpolation and Boltzmann transport, 4 runs (10 atoms): from 3 s (3 bands, 74 irreducible k-points) to 9 s (4 bands, 1,551 irreducible k-points) on 4 vCPUs (AMD EPYC), summing to 18 s.", "BoltzTraP2, band interpolation and Boltzmann transport (10 atoms, 4 bands, 4,512 irreducible k-points): 89 s on 32 vCPUs (AMD EPYC).", "Together these used 1.8 vCPU-hours."]}}